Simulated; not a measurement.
{"formula": "Ba2TiS4", "space_group": "Pnma", "property": "Bader charges", "method": {"name": "r²SCAN+rVV10, with Bader's analysis of the density", "program": "our DFT code", "known_error": "In our tests on over 100 crystals, our DFT code's and VASP's mean charges of an element differed by 0.01 e in the median, and by about 0.3 e at most, in perchlorates, where our DFT code's match a calculation with all the electrons."}, "notes": ["Sites are numbered by element in the order of the structure's list, and are given only where an element's atoms differ by 0.05 e or more.", "A Bader charge is not an oxidation state: in a salt it's usually smaller, and in an alloy it also counts how the atoms share the space.", "Our own script averages the atoms' charges, and gives any maximum of the density on a bond between two like atoms of a non-metal or metalloid to those atoms.", "The remaining notes are on the crystal's structure and ground state.", "The gap in r²SCAN+rVV10 is typically 20 to 30% too narrow, by our tests."], "caution": "The crystal's structure or ground state is in some doubt; see the notes after the results.", "values": {"mean_charges_e": {"Ba": 1.52, "Ti": 1.76, "S": -1.2}, "charges_of_unlike_sites_e": {"S1": -1.23, "S2": -1.22, "S3": -1.18}, "mean_basin_volumes_Å3": {"Ba": 27.1, "Ti": 9.8, "S": 31.7}}, "structure": {"cell": {"a": 9.083, "b": 6.815, "c": 12.329}, "sites": [["Ba", "4c", 0.0246, 0.25, 0.1734], ["Ba", "4c", 0.367, 0.25, 0.9168], ["Ti", "4c", 0.2721, 0.25, 0.5737], ["S", "4c", 0.0187, 0.25, 0.9067], ["S", "4c", 0.1927, 0.25, 0.4009], ["S", "8d", 0.1672, 0.5096, 0.6503]], "relaxed_in": "r²SCAN+rVV10", "starting_structure": "a measured one from the Crystallography Open Database"}, "ground_state": {"method": "r²SCAN+rVV10", "program": "our DFT code", "energy_above_hull_meV_per_atom": 0, "magnetic_order": "none"}, "notes_on_the_results": {"notes": ["The remaining notes are on the crystal's structure and ground state.", "Learned potentials relaxed some other structures of this formula and put them higher, and DFT didn't calculate them, so one may still be lower."]}, "run_times": {"this_property": ["Our DFT code, r²SCAN+rVV10 single point with Bader charges (28 atoms, 48 k-points): 29 s on 16 vCPUs (AMD EPYC)."]}}